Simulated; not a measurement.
{"subject": "InN with S on 1.39% of the N sites (4.5×10²⁰ cm⁻³)", "series": ["Dopants on 1.39% of the N sites of InN (4.5×10²⁰ cm⁻³)", "S on N in InN"], "host": {"name": "InN", "space_group": "P6_3mc", "conventional_vectors_ang": {"a": [1.774, 3.072, 0.0], "b": [1.774, -3.072, 0.0], "c": [0.0, 0.0, -5.722]}, "about": "Its lattice was relaxed beforehand in our DFT code, with r²SCAN.", "conduction_edge_at": "Γ", "valence_edge_at": "Γ"}, "cell": {"about": "One neutral dopant in a periodic cell with the undoped lattice, so the dopants form an ordered array, all of them substitutional, with no pairs, clusters or compensating defects. It doesn't show whether so much can be dissolved, or how much of it would be active in a real sample. In particular, one neutral dopant can't form a negative DX centre by taking another's electron.", "formula": "In72N71S", "nearest_dopants_apart_ang": 12.3, "vectors_ang": [[0.0, 12.289, 0.0], [-10.642, 6.144, 0.0], [0.0, 0.0, 17.166]]}, "structure": {"method": "r²SCAN in VASP 6.6.1 (our patched build), on a k-mesh of 3×3×3, through Γ, with our own optimiser. PBEsol first relaxed 6 starts with no symmetry in a cell of 72 atoms: the dopant on its site, with its neighbours moved out or in, with a bond broken in either of two ways, and shaken. r²SCAN then relaxed the lowest few there, each with the symmetry that it nearly had, and the best once more with no symmetry and a bond stretched. The lowest, and up to three others that might be lower at this concentration, were then relaxed in this cell. A form with less symmetry is taken only if it's lower by about 0.03 eV. In r²SCAN, a dopant whose valence differs from the replaced atom's began with a moment, and unless one is given lost it, or was lower without it. A hybrid's own relaxation, which wasn't run, might trap a carrier that this leaves free.", "site": "N site, beside 4 In", "point_group": "3m", "keeps_the_site's_symmetry": true, "dopant's_move_ang": 0.03, "bonds_ang": ["In 2.491", "In 2.491", "In 2.491", "In 2.518"], "the_replaced_atom's_bonds_ang": ["In 2.161", "In 2.161", "In 2.161", "In 2.171"], "atoms_near_the_dopant_ang": ["S 0.000 0.000 0.000", "In 0.000 2.350 0.828", "In -2.035 -1.175 0.828", "In 2.035 -1.175 0.828", "In 0.000 0.000 -2.518", "In 0.000 0.000 3.562", "N 0.000 2.092 -2.897", "N -1.812 -1.046 -2.897", "N 1.812 -1.046 -2.897", "N 0.000 2.079 2.944", "N -1.800 -1.039 2.944", "N 1.800 -1.039 2.944", "N -1.803 3.124 0.020", "N 3.607 0.000 0.020", "N 1.803 3.124 0.020", "N -1.803 -3.124 0.020", "N -3.607 0.000 0.020", "N 1.803 -3.124 0.020", "In 3.540 2.044 0.730", "In 0.000 -4.087 0.730", "In -3.540 2.044 0.730", "In -1.774 3.079 -2.156", "In 3.553 -0.003 -2.156", "In 1.774 3.079 -2.156", "In -1.779 -3.076 -2.156", "In -3.553 -0.003 -2.156", "In 1.779 -3.076 -2.156"]}, "lattice_strain": {"method": "r²SCAN in VASP 6.6.1 (our patched build): the doped cell's stress, less the undoped cell's and corrected for the plane waves' cutoff and the forces left on its atoms, over the host's stiffness. This is the strain that would free the cell, to first order, averaged over the dopant's orientations. It includes the free carriers' own effect. The bands below are at the undoped lattice, and the gap's further change is the undoped host's under this strain, in r²SCAN.", "known_error": "Against measured lattices, for 17 dopants in Si, Ge, diamond, GaAs, GaSb and two oxides, the median error in the strain over the dopants' density was 0.25 Å³, or 9%, with every sign right, which passed our check. In those oxides, Nb's in SrTiO₃ was 1% too large, and Sn's in In₂O₃ 37% too small. It has no layered host.", "mean_linear_strain_percent": 0.269, "by_axis_percent": {"across c": 0.241, "along c": 0.326}, "linear_strain_over_the_dopants'_density_ang3": 6.04}, "bands": {"method": "Each method is a self-consistent run in VASP 6.6.1 (our patched build) on the structure above, with a Gaussian smearing of 0.08 eV and no spin–orbit coupling. Our own script unfolds its orbitals by projecting them on the host's Bloch states. A doped cell's band edge is where most of the weight of the host's edge state has gone, so the dopant's own states may lie in the gap beyond it. Where the dopant splits degenerate states, an edge or valley is the mean of those that fold onto one k-point of the cell. Changes are from the same cell with no dopant, and an edge's own shift is against the mean potential at the cores of the host's atoms beyond the dopant's neighbours. A share on an atom is that of the weight within all the atoms' spheres. Carriers count as free where over half of their orbital (or 35%, if that gives a whole number of them) lies on the host's few states nearest the edge, or nearly all on its nearest dozen, and the edge itself holds some. Two filled orbitals that share one such state evenly count as one. The plane waves reach 430 eV, with the PAW files In_d_GW, N_GW and S_GW. The undoped host's Fermi surface for that many carriers comes from fine k-meshes of its primitive cell, in the same method, at 0 K, and gives the rigid bands' values. The unfolded band's shift and slope at one pair of k-points then give the values with the dopant, and those with the same carriers in a uniform background in its place. Those points lie away from the array's Bragg planes, on HSE06's surface for the nearest of 0.5, 1, 2 or 3 carriers in the cell. An ordered array also slows an orbital just by mixing in the host's states that it folds nearby, as a random alloy wouldn't. So the slope is divided by that which the same mixture of up to 14 of the nearest would have in the rigid bands. The Fermi level and the edges keep the array's repulsion between those states, except among nearly level ones, whose mean is taken. The optical mass is ne²/ε₀ωp², with ωp unscreened, so a measured plasma edge lies lower by about √ε∞. It has no enhancement by phonons. None of these functionals has the carriers' dynamical screening, which narrows a real doped crystal's gap, and only the hybrid has part of their exchange. The absorption edge is the lowest vertical transition that the carriers don't block, whether or not it's allowed, with no excitons or band tails. The band that holds no carriers is taken to shift as its edge does. The array folds host states near the conduction edge onto each other, and the dopant's self-consistent potential mixes them. The scattering potential is the root-mean-square matrix element between those that first become nearly level, about 0.90 eV from the edge and 0.37 Å⁻¹ apart, times the cell's volume. Where a second band is nearly level at the same wavevector, the mean includes the element with it too, which may be zero by symmetry. In the Born approximation the rate of scattering between them goes as its square. It isn't a mobility, and says nothing of scattering between other states. It's left out where the dopant mixes them strongly with further levels.", "known_error": "The masses missed our check against measured plasma energies: for 10 pairs of host and dopant, HSE06's median error was 32%, and the meta-GGAs' 19 to 34%. In HSE06, Mo in In₂O₃ got no mass, and counts as a miss. P in Ge was within 1%, Sn in In₂O₃ about 10% too light, C in GaAs 45% too heavy, and Nb in SrTiO₃ 65% too light. Two labs' masses for Al in ZnO themselves differ by a factor of 1.8. The rise of the absorption edge, or of the Fermi level over the valence edge, missed our check: for 10 donors in oxides and GaN, HSE06's was always above the measured one, by a median of 0.24 eV, or 82%, and the meta-GGAs' by 0.23 to 0.29 eV. It had the right order in 39 of the 41 pairs of one lab's samples that differ by over 0.05 eV. The gap's narrowing by carriers missed our check: for Si in β-Ga₂O₃ and Zn in GaAs, HSE06 gave only about 12% of that inferred from measurements, and the meta-GGAs about 5%. In our tests on F in ZnO and Al in Si, a cutoff of 620 eV with finer grids moved the meta-GGAs' change of gap, Fermi level and mass by at most 1%. For Al in 54 atoms of Si, a finer k-mesh moved HSE06's by 3%, 1% and under 1%. The array's shape matters. For 147 dopants in two shapes of cell, scaled to one concentration, r²SCAN's change of gap differed by a median of 0.012 eV (28% of it), and for one in ten by over 0.04 eV, or more than its own size. Between two shapes of cell, for 120 donors and acceptors in r²SCAN, the dopant's effect on the Fermi level differed by a median of 0.006 eV (2% of its depth), and for one in ten by over 0.04 eV (9%). Its effect on the mass differed by under 4% of the mass for nine in ten.", "r²SCAN, a meta-GGA": {"k_mesh": "3×3×3, through Γ", "spin": "It was run without spin.", "outcome": "Each dopant gives 1 free electron to the host's conduction band, or 4.5×10²⁰ cm⁻³.", "undoped_gap_eV": 0.068, "conduction_edge": {"note": "It isn't well defined, since this method nearly closes the host's gap, so that it mixes with a valence state of the same symmetry."}, "valence_edge": {"shift_eV": -0.023, "weight_kept_percent": 99, "on_the_dopant_percent": 0.3}, "free_electrons": {"with_the_dopant": {"fermi_level_above_the_valence_edge_eV": 1.331, "absorption_edge's_rise_eV": 1.363, "optical_mass_in_electron_masses": 0.333, "unscreened_plasma_energy_eV": 1.36}, "undoped_in_a_uniform_background": {"fermi_level_above_the_conduction_edge_eV": 1.255, "absorption_edge's_rise_eV": 1.346, "optical_mass_in_electron_masses": 0.333, "unscreened_plasma_energy_eV": 1.36}, "undoped_with_rigid_bands": {"fermi_level_above_the_conduction_edge_eV": 1.253, "absorption_edge's_rise_eV": 1.353, "optical_mass_in_electron_masses": 0.333, "optical_mass_by_axis": {"across c": 0.344, "along c": 0.314}, "unscreened_plasma_energy_eV": 1.36, "states_at_the_fermi_level_per_eV_cm3": 1.1e+21}, "rigid_bands'_change_with_spin_orbit_coupling": {"fermi_level's_depth_eV": -0.003, "optical_mass_percent": 0}}, "band_at_the_fermi_surface": {"slope_over_the_undoped_band's": 1.0, "with_only_the_seven_nearest_put_down_to_the_array": 1.0, "with_the_array's_own_slowing": 1.0, "weight_kept_percent": 99, "on_the_dopant_percent": 0.5, "mostly_in_its_shell": "p", "on_the_replaced_atom_when_undoped_percent": 0.8}}, "TASK, a meta-GGA made for band gaps": {"k_mesh": "3×3×3, through Γ", "spin": "It was run without spin.", "outcome": "Each dopant gives 1 free electron to the host's conduction band, or 4.5×10²⁰ cm⁻³.", "undoped_gap_eV": 0.585, "gap_change_eV": 0.01, "conduction_edge": {"shift_eV": -0.015, "weight_kept_percent": 99, "on_the_dopant_percent": 0.5}, "valence_edge": {"shift_eV": -0.024, "weight_kept_percent": 99, "on_the_dopant_percent": 0.2}, "free_electrons": {"with_the_dopant": {"fermi_level_above_the_conduction_edge_eV": 1.167, "fermi_level_above_the_valence_edge_eV": 1.762, "absorption_edge's_rise_eV": 1.279, "optical_mass_in_electron_masses": 0.308, "unscreened_plasma_energy_eV": 1.41}, "undoped_in_a_uniform_background": {"gap_change_eV": -0.024, "fermi_level_above_the_conduction_edge_eV": 1.181, "absorption_edge's_rise_eV": 1.259, "optical_mass_in_electron_masses": 0.307, "unscreened_plasma_energy_eV": 1.41}, "undoped_with_rigid_bands": {"fermi_level_above_the_conduction_edge_eV": 1.173, "absorption_edge's_rise_eV": 1.275, "optical_mass_in_electron_masses": 0.307, "optical_mass_by_axis": {"across c": 0.317, "along c": 0.288}, "unscreened_plasma_energy_eV": 1.41, "states_at_the_fermi_level_per_eV_cm3": 9.7e+20}}, "band_at_the_fermi_surface": {"slope_over_the_undoped_band's": 1.0, "with_only_the_seven_nearest_put_down_to_the_array": 1.0, "with_the_array's_own_slowing": 1.0, "weight_kept_percent": 99, "on_the_dopant_percent": 0.5, "mostly_in_its_shell": "p", "on_the_replaced_atom_when_undoped_percent": 0.9}, "scattering_potential_for_electrons_eV_ang3": 36.0}, "LAK, a meta-GGA made for gaps and bonding": {"k_mesh": "3×3×3, through Γ", "spin": "It was run without spin.", "outcome": "Each dopant gives 1 free electron to the host's conduction band, or 4.5×10²⁰ cm⁻³.", "undoped_gap_eV": 0.345, "gap_change_eV": 0.021, "conduction_edge": {"shift_eV": -0.003, "weight_kept_percent": 99, "on_the_dopant_percent": 0.4}, "valence_edge": {"shift_eV": -0.024, "weight_kept_percent": 99, "on_the_dopant_percent": 0.2}, "free_electrons": {"with_the_dopant": {"fermi_level_above_the_conduction_edge_eV": 1.168, "fermi_level_above_the_valence_edge_eV": 1.535, "absorption_edge's_rise_eV": 1.286, "optical_mass_in_electron_masses": 0.325, "unscreened_plasma_energy_eV": 1.37}, "undoped_in_a_uniform_background": {"gap_change_eV": -0.009, "fermi_level_above_the_conduction_edge_eV": 1.181, "absorption_edge's_rise_eV": 1.269, "optical_mass_in_electron_masses": 0.324, "unscreened_plasma_energy_eV": 1.38}, "undoped_with_rigid_bands": {"fermi_level_above_the_conduction_edge_eV": 1.178, "absorption_edge's_rise_eV": 1.274, "optical_mass_in_electron_masses": 0.324, "optical_mass_by_axis": {"across c": 0.334, "along c": 0.307}, "unscreened_plasma_energy_eV": 1.38, "states_at_the_fermi_level_per_eV_cm3": 1e+21}}, "band_at_the_fermi_surface": {"slope_over_the_undoped_band's": 1.0, "with_only_the_seven_nearest_put_down_to_the_array": 1.0, "with_the_array's_own_slowing": 1.0, "weight_kept_percent": 99, "on_the_dopant_percent": 0.5, "on_the_replaced_atom_when_undoped_percent": 0.8}, "scattering_potential_for_electrons_eV_ang3": 29.0}, "no_result": {"HSE06": "It wasn't run in this cell."}, "agreement": "The methods agree on the number of free carriers. At the undoped lattice the gap changes by no more than 0.01 eV in TASK, and widens in LAK. Against the rigid bands', the optical mass changes by no more than 8% in r²SCAN, TASK and LAK."}, "run_times": ["PBEsol relaxation of a doped cell in VASP, 6 runs (72 atoms): 275 to 517 s each on 8 vCPUs (AMD EPYC).", "r²SCAN relaxation of a doped cell in VASP, 3 runs (72 to 144 atoms): 2,065 to 14,969 s each on 32 vCPUs (AMD EPYC, Intel Xeon).", "r²SCAN bands of the doped cell in VASP (144 atoms): 3,578 s on 32 vCPUs (AMD EPYC).", "r²SCAN bands of the undoped cell in VASP (144 atoms): 5,051 s on 32 vCPUs (Intel Xeon).", "r²SCAN bands of the undoped cell with carriers in a uniform background in VASP (144 atoms): 3,722 s on 32 vCPUs (AMD EPYC).", "TASK bands of the doped cell in VASP (144 atoms): 5,356 s on 32 vCPUs (Intel Xeon).", "TASK bands of the undoped cell in VASP (144 atoms): 4,731 s on 32 vCPUs (AMD EPYC).", "TASK bands of the undoped cell with carriers in a uniform background in VASP (144 atoms): 4,685 s on 32 vCPUs (AMD EPYC).", "LAK bands of the doped cell in VASP (144 atoms): 4,025 s on 32 vCPUs (AMD EPYC).", "LAK bands of the undoped cell in VASP (144 atoms): 4,636 s on 32 vCPUs (AMD EPYC).", "LAK bands of the undoped cell with carriers in a uniform background in VASP (144 atoms): 4,117 s on 32 vCPUs (Intel Xeon).", "r²SCAN stress of the doped cell in VASP (144 atoms): 5,912 s on 32 vCPUs (AMD EPYC).", "r²SCAN stress of the undoped cell in VASP (144 atoms): 5,098 s on 32 vCPUs (AMD EPYC)."]}